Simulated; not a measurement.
{"formula": "KCaI2Br", "space_group": "P2_1/m", "property": "electric field gradients and quadrupole couplings", "method": {"name": "r²SCAN+rVV10", "program": "dft", "known_error": "In our tests on 74 crystals, 83 quadrupole couplings of various elements lay typically 10% from the measured ones, and within 25% four times in five, though small ones can be far off."}, "notes": ["The gradients are for atoms at rest. Vzz is the tensor's principal value of largest size. A coupling is the size of eQVzz/h, for the isotope's tabulated quadrupole moment Q (Stone, IAEA, INDC(NDS)-0833, 2021). A site's number counts its element's sites in the structure's order.", "Spin–orbit coupling is left out, which can move the gradients at and beside I. In our tests it moved some heavy elements' by next to nothing, and Bi's in Bi₂Se₃ by over half.", "The remaining notes are on the crystal's structure and ground state.", "The gap of a halide in r²SCAN+rVV10 is typically 25 to 35% too narrow, by our tests.", "With spin–orbit coupling a gap in r²SCAN+rVV10 is usually too narrow, so it needn't be nearer the real one than the gap without."], "caution": "Some of these results are doubtful; see the notes after them.", "structure": {"cell": {"a": 9.068, "b": 4.608, "c": 9.467, "beta": 98.96}, "sites": [["K", "2e", 0.1979, 0.25, 0.3786], ["Ca", "2e", 0.3334, 0.25, 0.8366], ["I", "2e", 0.5982, 0.25, 0.3664], ["I", "2e", 0.6912, 0.25, 0.9369], ["Br", "2e", 0.0434, 0.25, 0.6945]], "relaxed_in": "r²SCAN+rVV10", "starting_structure": "a calculated one from the Alexandria database"}, "values": {"sites": {"K": {"Vzz_1e21_V_per_m2": 1.09, "asymmetry": 0.71, "isotope": "39K", "quadrupole_coupling_size_MHz": 1.59, "highest_NQR_line_MHz": 0.86}, "Ca": {"Vzz_1e21_V_per_m2": -1.28, "asymmetry": 0.57, "isotope": "43Ca", "quadrupole_coupling_size_MHz": 1.27, "highest_NQR_line_MHz": 0.262}, "I1": {"Vzz_1e21_V_per_m2": -10.0, "asymmetry": 0.53, "isotope": "127I", "quadrupole_coupling_size_MHz": 167, "highest_NQR_line_MHz": 47.7}, "I2": {"Vzz_1e21_V_per_m2": 3.39, "asymmetry": 0.84, "isotope": "127I", "quadrupole_coupling_size_MHz": 56.4, "highest_NQR_line_MHz": 15.3}, "Br": {"Vzz_1e21_V_per_m2": 6.38, "asymmetry": 0.24, "Vzz_axis": "towards a neighbouring Ca", "isotope": "79Br", "quadrupole_coupling_size_MHz": 47.6, "highest_NQR_line_MHz": 24.0}}}, "ground_state": {"method": "r²SCAN+rVV10", "program": "dft", "energy_above_hull_meV_per_atom": 43, "magnetic_order": "none"}, "notes_on_the_results": {"notes": ["By Löwdin's projections, Br's p orbital along the axis of Vzz holds 1.84 electrons, and the two across it 1.91 each on average. These counts move charge from anions to cations, so they compare only between sites with like neighbours, and to about 0.03 electron. In our tests an imbalance of under 0.2 electron followed the gradient poorly.", "Where the asymmetry is near 1, Vzz's sign and axis say little."]}, "run_times": {"this_property": ["r²SCAN+rVV10 single point with electric field gradients (10 atoms, 96 k-points): 13 s on 16 vCPUs (Intel Xeon).", "r²SCAN+rVV10 single point (10 atoms, 96 k-points): 15 s on 16 vCPUs (Intel Xeon).", "Together these used 7.5 vCPU-minutes."]}}